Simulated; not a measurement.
{"title": "HF breaking the last Si–Si back bond of (*Si)Si(OH)₃, on Si(100)-(2×1), with one H on each dimer atom (after 2 H₂O)", "sort": "cleavage of the last back bond", "process": "chemical etching, by neutral molecules or atoms in a vacuum, with no ions, light or solvent", "equation": "(*Si)Si(OH)₃ + HF(g) → *SiH + SiF(OH)₃(g)", "notation": "A star marks an atom that is bound to the rest of the solid, a dot a dangling bond, and (g) one molecule or atom in the gas.", "surface": "Si(100)-(2×1), with one H on each dimer atom. On the reacting Si atom, OH took the place of H. The surface had already been through (*Si)₂(*SiH)Si(OH) + H₂O(g) → (*Si)₂Si(OH)₂ + *SiH₂. Then came (*Si)₂Si(OH)₂ + H₂O(g) → (*Si)Si(OH)₃ + *SiH. Each earlier step gave the lowest such product that a search found, whatever its barrier.", "molecules": ["HF, hydrogen fluoride"], "series": [{"series": "A molecule breaks one of a surface atom's bonds (the proton's relay: none; the surface: Si(100)-(2×1), with one H on each dimer atom; the site: 1; the bond: to *Si (a back bond); the atom's end groups: (OH)₃; the atom's bonds to the solid: 1; the earlier steps: 2 × H₂O)", "what_changes": "the etchant", "here": "HF"}, {"series": "A molecule breaks one of a surface atom's bonds (the etchant: HF; the proton's relay: none; the atom's end groups: (OH)₃; the atom's bonds to the solid: 1; the earlier steps: 2 × H₂O; the kind of bond: one to the solid)", "what_changes": "the surface and its site", "here": "Si(100)-(2×1), with one H on each dimer atom; site 1; (*Si)Si(OH)₃; bond to *Si (a back bond)"}, {"series": "A molecule breaks one of a surface atom's bonds (the etchant: HF; the proton's relay: none; the surface: Si(100)-(2×1), with one H on each dimer atom; the site: 1; the atom's end groups at first: (OH); the kind of bond: one to the solid; the earlier steps' gas: H₂O)", "what_changes": "the number of earlier steps on that atom, and where an atom has unlike bonds the one that breaks", "here": "2, (*Si)Si(OH)₃, bond to *Si (a back bond)"}], "method": {"slab": "The slab was cut from the bulk crystal, with 7 atomic layers and an H-capped back. The lowest 2 layers and their H are held. For this record DFT relaxed all but the 32 held atoms of the slab's 87 (Si₅₆H₂₈O₃), in a periodic cell of 10.87 by 10.87 Å at 90° (1.18 nm²) that is 27.5 Å high.", "dft": "Plane-wave PAW DFT, with a cutoff of 570 eV (around which the plane waves fade out), a 2×2 mesh of k-points shifted from Γ by 0.5 and 0.5 of a step, Gaussian smearing of 0.01 eV and a dipole correction. Each gas is one molecule in a box, at the same cutoff. Structures were converged on r²SCAN+rVV10's own forces, to 0.03 eV/Å unless a doubt says otherwise, by our optimiser, in which a learned potential only chooses the next point. Each energy is then a single point with a search for lower electronic states, magnetic ones included. The values in HSE06-D3(BJ), rev-vdW-DF2, RPBE and ωB97M-V are such single points on r²SCAN+rVV10's structures, and not those methods' own minima or saddles. RPBE has no dispersion term, so can put a state that dispersion binds, as it does a large adsorbed molecule, far too high.", "search": "Paths were searched with the potential PET-MAD (PET-MAD-S 1.6, learned from r²SCAN without spin), with D3(BJ) added. From 1 choice of reacting atoms it relaxed 115 poses with the bonds half made, tried to climb from 9 of them to saddles, and drove the bonds from 10 other starts, and found 14 paths, repeats included. 7 of the lowest paths were then tried in DFT. Each saddle has a negative curvature in DFT, and was followed down on both sides. A lower path, or another reaction altogether, may exist. Any barrier between the gas and the path's start wasn't searched for in DFT. Beside those counts, a second search from 26 new starts, with another learned potential, offered DFT two further paths. The lowest product was also sought by a second search, from new starts. ", "clusters": "A value “on a cluster” is the slab's in ωB97M-V, plus the named method's less ωB97M-V's on H13FO3Si5, which is cut from each structure around the reacting atoms, with H on its 8 cut bonds. A gas is its own cluster. Those runs are the DFT code's, all-electron and scalar-relativistic, with the functionals in x2c-TZVPPall with added diffuse functions, and with no counterpoise correction. CCSD(T) is on restricted Hartree–Fock orbitals, with a frozen core and frozen natural orbitals, in x2c-TZVPPall, and MP2 adds the step to x2c-QZVPPall with diffuse functions, without extrapolating. Whatever the cluster leaves out, such as most of a molecule's binding by dispersion, stays the hybrid's. As a test of the cut, the change from r²SCAN+rVV10 to ωB97M-V in the barrier differs by 0.02 eV between cluster and slab, or 2% of that value.", "zero_point_terms": "They are harmonic, from the vibrations of 14 atoms at and around the reacting bonds, with all the others held.", "warnings": "The optimiser's points go through the program's interface for dynamics, which can warn of a trajectory's energy whenever the search jumps to an unrelated structure. A real change of electronic state at a given structure shows against its single point, and is then listed as a doubt."}, "known_errors": ["Where 17 saddles from the same search were set against experiments, mostly for small molecules on silicon and metals, r²SCAN+rVV10's energy from the gas was off by 0.38 eV on average (70% of their mean size), and too low in 16. Against seven measured activation energies of eliminations from silanes, halodisilanes and germanes in the gas, r²SCAN+rVV10 with zero-point terms was off by 0.18 eV on average (8%), and missed our mark on the changes between like reactions (0.28 eV off, or about 100% of their mean size). On those molecules ωB97M-V (7%) and CCSD(T) (5%) met our marks. The highest step of one atom's removal didn't predict the measured activation energies of eight whole etches of Si and SiO₂, and missed our mark. Three of those, all by halogens or their atoms, had a stage for which no path to a stable product was found, and the other five were off by 0.8 eV on average (about 80%).", "In a random 44 steps with a whole barrier, a harder search from another seed moved that by a mean 0.04 eV (3%), and lowered no highest saddle by over 0.05 eV, but in two it found only a barrier 0.3 or 0.5 eV (5 or 48%) higher. Of eight with a partial or stray path, it lowered one by 1.05 eV (75% of those barriers' mean). Of 11 with no barrier, it gave a saddle in one. ", "Energies are electronic ones, extrapolated to no smearing, with no zero-point, thermal or entropy terms and no spin–orbit coupling. They hold for this slab and coverage, and the slab's size wasn't varied for this case.", "A surface that earlier steps prepared may not be in its lowest form. ", "The earlier steps leave the group in a pit, where its neighbours' new atoms can press on it, and its leaving relieves that strain. "], "doubts": ["This is the flat monohydride, whereas a wafer that was last cleaned in HF is rougher and richer in H."], "reacting_bonds": {"mechanism_searched": "The reacting Si atom gains F, and the Si atom from which it parts gains H.", "site_and_mechanism": "directly", "bonds_to_form": ["Si49–F88", "Si48–H89"], "bonds_to_break": ["F88–H89", "Si49–Si48"]}, "outcome": "Two saddles were found on the path. On the way other bonds change, and later change back (in intermediate 1, O80–H89 formed). A proton is held on the way by the surface's own O, so the surface helps this path as a base or a relay would. ", "values": [{"quantity": "barrier", "definition": "The energy of saddle 1 less that of the path's start. It's the path's largest rise from a minimum to a later saddle.", "eV": {"r²SCAN+rVV10": 1.15, "CCSD(T) on a cluster": 1.3, "HSE06-D3(BJ)": 1.23, "rev-vdW-DF2": 1.14, "RPBE": 1.31, "ωB97M-V": 1.22}, "agreement": "The slab's 4 methods with dispersion span 0.09 eV, or 8% of r²SCAN+rVV10's value.", "zero_point_term_to_add_eV": {"r²SCAN+rVV10": -0.04}}, {"quantity": "saddle's energy from the gas", "definition": "The energy of saddle 1 less that of the reactants apart. It's negative where the saddle lies below the gas's level.", "eV": {"r²SCAN+rVV10": 0.68, "CCSD(T) on a cluster": 0.91, "HSE06-D3(BJ)": 0.8, "rev-vdW-DF2": 0.7, "RPBE": 1.06, "ωB97M-V": 0.8}, "agreement": "The slab's 4 methods with dispersion agree on the sign, and span 0.12 eV, or 18% of r²SCAN+rVV10's value. RPBE, without dispersion, has the same sign as r²SCAN+rVV10.", "zero_point_term_to_add_eV": {"r²SCAN+rVV10": 0.06}}, {"quantity": "reverse barrier", "definition": "The energy of saddle 1 less that of the path's end. It's the largest such rise on the way back from the path's end.", "eV": {"r²SCAN+rVV10": 2.64, "CCSD(T) on a cluster": 2.88, "HSE06-D3(BJ)": 2.57, "rev-vdW-DF2": 2.49, "RPBE": 2.86, "ωB97M-V": 2.77}, "agreement": "The slab's 4 methods with dispersion span 0.28 eV, or 11% of r²SCAN+rVV10's value.", "zero_point_term_to_add_eV": {"r²SCAN+rVV10": 0.04}}, {"quantity": "adsorption energy", "definition": "The energy of the path's start less that of the reactants apart. It's negative where the gas binds, before it reacts. Only places near the reacting sites were searched.", "eV": {"r²SCAN+rVV10": -0.47, "CCSD(T) on a cluster": -0.4, "HSE06-D3(BJ)": -0.43, "rev-vdW-DF2": -0.43, "RPBE": -0.24, "ωB97M-V": -0.41}, "agreement": "The slab's 4 methods with dispersion agree on the sign, and span 0.06 eV, or 13% of r²SCAN+rVV10's value. RPBE, without dispersion, has the same sign as r²SCAN+rVV10.", "zero_point_term_to_add_eV": {"r²SCAN+rVV10": 0.1}}, {"quantity": "reaction energy", "definition": "The energy of the products apart less that of the reactants apart. It's negative where the step releases energy. The surface after was relaxed from this path's end, and may not be in its lowest form.", "eV": {"r²SCAN+rVV10": -1.55, "CCSD(T) on a cluster": -1.53, "HSE06-D3(BJ)": -1.3, "rev-vdW-DF2": -1.41, "RPBE": -2.07, "ωB97M-V": -1.52}, "agreement": "The slab's 4 methods with dispersion agree on the sign, and span 0.25 eV, or 16% of r²SCAN+rVV10's value. RPBE, without dispersion, has the same sign as r²SCAN+rVV10.", "zero_point_term_to_add_eV": {"r²SCAN+rVV10": 0.0}}, {"quantity": "reaction energy before anything leaves", "definition": "The energy of the path's end less that of the reactants apart.", "eV": {"r²SCAN+rVV10": -1.96, "CCSD(T) on a cluster": -1.97, "HSE06-D3(BJ)": -1.77, "rev-vdW-DF2": -1.79, "RPBE": -1.8, "ωB97M-V": -1.96}, "agreement": "The slab's 4 methods with dispersion agree on the sign, and span 0.19 eV, or 10% of r²SCAN+rVV10's value. RPBE, without dispersion, has the same sign as r²SCAN+rVV10.", "zero_point_term_to_add_eV": {"r²SCAN+rVV10": 0.01}}, {"quantity": "desorption energy of what leaves", "definition": "The energy of the products apart less that of the path's end. It includes the surface's relaxation afterwards, and no barrier to it was searched for.", "eV": {"r²SCAN+rVV10": 0.41, "CCSD(T) on a cluster": 0.44, "HSE06-D3(BJ)": 0.47, "rev-vdW-DF2": 0.37, "RPBE": -0.27, "ωB97M-V": 0.44}, "agreement": "The slab's 4 methods with dispersion agree on the sign, and span 0.10 eV, or 24% of r²SCAN+rVV10's value. RPBE, without dispersion, has the opposite sign to r²SCAN+rVV10.", "zero_point_term_to_add_eV": {"r²SCAN+rVV10": -0.01}}], "rate_constants": {"about": "log₁₀ of rates in s⁻¹ over one saddle at one site, by harmonic transition-state theory. Each takes its method's energies, and r²SCAN+rVV10's quantum vibrations of the atoms that the zero-point terms cover, with those under 50 cm⁻¹ raised to that. The spread is that of the methods with dispersion. It isn't the whole error, since tunnelling, other paths, anharmonic motion and the other atoms' entropy are left out. None is given where a barrier is too low for the theory, or from a molecule that the method binds by under 3kT. They haven't been checked against measurements, and aren't rates of growth or etching.", "tables": [{"of": "From the gas over saddle 1. It's for a free site and an ideal gas at 1 Torr, and holds while adsorbed molecules mostly desorb again. None is given where they would mostly fill the site.", "rates": [{"celsius": 25, "log10_per_second": {"r²SCAN+rVV10": -9.7, "CCSD(T) on a cluster": -13.6, "HSE06-D3(BJ)": -11.7, "rev-vdW-DF2": -10.1, "RPBE": -16.2, "ωB97M-V": -11.8}, "spread_in_decades": 3.9}, {"celsius": 250, "log10_per_second": {"r²SCAN+rVV10": -4.7, "CCSD(T) on a cluster": -6.9, "HSE06-D3(BJ)": -5.8, "rev-vdW-DF2": -5.0, "RPBE": -8.4, "ωB97M-V": -5.9}, "spread_in_decades": 2.2}, {"celsius": 600, "log10_per_second": {"r²SCAN+rVV10": -2.0, "CCSD(T) on a cluster": -3.4, "HSE06-D3(BJ)": -2.7, "rev-vdW-DF2": -2.2, "RPBE": -4.3, "ωB97M-V": -2.7}, "spread_in_decades": 1.4}]}, {"of": "From the path's start over saddle 1. The molecule can desorb instead, so this doesn't rank gases by how readily they react.", "rates": [{"celsius": 25, "log10_per_second": {"r²SCAN+rVV10": -6.8, "CCSD(T) on a cluster": -9.3, "HSE06-D3(BJ)": -8.0, "rev-vdW-DF2": -6.5, "RPBE": -9.4, "ωB97M-V": -7.9}, "spread_in_decades": 2.8}, {"celsius": 250, "log10_per_second": {"r²SCAN+rVV10": 1.2, "CCSD(T) on a cluster": -0.3, "HSE06-D3(BJ)": 0.5, "rev-vdW-DF2": 1.3, "RPBE": -0.3, "ωB97M-V": 0.6}, "spread_in_decades": 1.6}, {"celsius": 600, "log10_per_second": {"r²SCAN+rVV10": 5.4, "CCSD(T) on a cluster": 4.5, "HSE06-D3(BJ)": 5.0, "rev-vdW-DF2": 5.5, "RPBE": null, "ωB97M-V": 5.0}, "spread_in_decades": 1.0}]}, {"of": "Backwards from the path's end over saddle 1. The molecule can desorb instead, so this doesn't rank gases by how readily they react.", "rates": [{"celsius": 25, "log10_per_second": {"r²SCAN+rVV10": -34.1, "CCSD(T) on a cluster": -38.1, "HSE06-D3(BJ)": -32.8, "rev-vdW-DF2": -31.6, "RPBE": null, "ωB97M-V": -36.2}, "spread_in_decades": 6.5}, {"celsius": 250, "log10_per_second": {"r²SCAN+rVV10": -14.9, "CCSD(T) on a cluster": -17.1, "HSE06-D3(BJ)": -14.1, "rev-vdW-DF2": -13.4, "RPBE": null, "ωB97M-V": -16.1}, "spread_in_decades": 3.7}, {"celsius": 600, "log10_per_second": {"r²SCAN+rVV10": -4.7, "CCSD(T) on a cluster": -6.0, "HSE06-D3(BJ)": -4.2, "rev-vdW-DF2": -3.8, "RPBE": null, "ωB97M-V": -5.4}, "spread_in_decades": 2.2}]}]}, "notes": ["Where two minima follow each other on the path, the saddle between them wasn't located. They can differ in conformation or in bonding.", "No saddle was located between intermediate 1 and intermediate 2. But a chain of 17 DFT points joins them, in steps of at most 0.45 Å for an atom and 0.15 Å for a bond, and in r²SCAN+rVV10 its top lies at +0.52 eV, against +0.68 eV for saddle 1.", "A separate search over sites and conformers found no product of this equation alone that lies more than 0.05 eV below this path's."], "states": {"about": "All of these are r²SCAN+rVV10's, unless a key names another method. An atom's number is its place in the cell, and a bonded neighbour is any atom within about 1.3 times the sum of the covalent radii, which at a saddle can be a mere contact. Energies count from the surface before the step, with any arriving gas far away. An imaginary wavenumber is from DFT's curvature along a direction that the optimiser's model gave, so its size is a lower limit. Stiff vibrations are the harmonic ones above 1300 cm⁻¹, of the atoms around the reacting bonds alone. Bader's charges are left out where their basins were doubtful, and on a slab with covalent bonds between like atoms, where their signs can mislead. Löwdin's are on another scale, and are too positive by the electrons that their orbitals miss, as their mean shows. A slab's gap and edges are those of the whole thin slab at its k-points, surface states and underside included, so they aren't the material's own. Those points omit Γ, so they can overstate even the slab's gap, and serve only to compare states. Where a molecule has no bound empty level, its LUMO is a state of its box. The dipole is the whole cell's, and is positive where its positive end is on top.", "in_order": [{"state": "the surface before the step", "is": "a minimum", "lengths_Å": {"Si49–Si48": 2.36}, "stiff_vibrations_per_cm": [2129, 3738, 3749, 3839], "bonded_neighbours_Å": {"Si48": "Si49 2.36, Si56 2.36, Si33 2.37, Si36 2.38", "Si49": "O82 1.63, O85 1.64, O80 1.64, Si48 2.36"}, "loewdin_charges_e": {"Si48": -0.09, "Si49": 1.49, "mean of all atoms": 0.04}, "gap_eV": {"r²SCAN+rVV10": 1.79, "HSE06-D3(BJ)": 2.23}, "band_edges_from_the_vacuum_eV": {"r²SCAN+rVV10": {"highest_filled": -5.3, "lowest_empty": -3.51}, "HSE06-D3(BJ)": {"highest_filled": -5.57, "lowest_empty": -3.34}}, "dipole_e_Å": 0.0}, {"state": "the arriving gas", "is": "a molecule of HF", "lengths_Å": {"F88–H89": 0.92}, "stiff_vibrations_per_cm": [4095], "bonded_neighbours_Å": {"F88": "H89 0.92", "H89": "F88 0.92"}, "loewdin_charges_e": {"F88": -0.46, "H89": 0.53, "mean of all atoms": 0.04}, "homo_lumo_gap_eV": {"r²SCAN+rVV10": 9.73, "HSE06-D3(BJ)": 10.74}}, {"state": "the path's start", "is": "a minimum", "energy_eV": -0.47, "lengths_Å": {"Si49–F88": 3.26, "Si48–H89": 4.69, "F88–H89": 0.95, "Si49–Si48": 2.36}, "stiff_vibrations_per_cm": [2117, 3393, 3681, 3726, 3782], "bonded_neighbours_Å": {"Si48": "Si49 2.36, Si56 2.37, Si33 2.37, Si36 2.39", "Si49": "O82 1.63, O85 1.64, O80 1.67, Si48 2.36", "F88": "H89 0.95", "H89": "F88 0.95"}, "loewdin_charges_e": {"Si48": -0.07, "Si49": 1.47, "F88": -0.48, "H89": 0.47, "mean of all atoms": 0.04}, "gap_eV": {"r²SCAN+rVV10": 1.8, "HSE06-D3(BJ)": 2.24}, "dipole_e_Å": -0.23}, {"state": "saddle 1", "is": "a saddle", "energy_eV": 0.68, "lengths_Å": {"Si49–F88": 1.98, "Si48–H89": 3.93, "F88–H89": 1.27, "Si49–Si48": 2.44}, "angles_deg": {"H89–F88–Si49": 73, "Si48–Si49–F88": 160, "F88–H89–Si48": 101, "Si49–Si48–H89": 25}, "imaginary_wavenumber_per_cm": 559, "stiff_vibrations_per_cm": [1341, 2044, 2072, 3556, 3751, 3768], "bonded_neighbours_Å": {"Si48": "Si56 2.37, Si33 2.38, Si36 2.40, Si49 2.44", "Si49": "O82 1.63, O85 1.64, O80 1.81, F88 1.98, Si48 2.44", "F88": "H89 1.27, Si49 1.98", "H89": "O80 1.11, F88 1.27"}, "loewdin_charges_e": {"Si48": -0.1, "Si49": 1.52, "F88": -0.53, "H89": 0.43, "mean of all atoms": 0.04}, "gap_eV": {"r²SCAN+rVV10": 1.78, "HSE06-D3(BJ)": 2.22}, "dipole_e_Å": -0.07, "other_bonds_since_the_reactants": "O80–H89 formed"}, {"state": "intermediate 1", "is": "a minimum", "energy_eV": 0.33, "lengths_Å": {"Si49–F88": 1.66, "Si48–H89": 3.91, "F88–H89": 2.05, "Si49–Si48": 2.55}, "other_bonds_since_the_reactants": "O80–H89 formed"}, {"state": "intermediate 2", "is": "a minimum", "energy_eV": 0.26, "lengths_Å": {"Si49–F88": 1.57, "Si48–H89": 3.82, "F88–H89": 3.21, "Si49–Si48": 3.78}, "other_bonds_since_the_reactants": "O80–H89 formed"}, {"state": "saddle 2", "is": "a saddle", "energy_eV": 0.32, "lengths_Å": {"Si49–F88": 1.56, "Si48–H89": 2.64, "F88–H89": 3.39, "Si49–Si48": 3.83}, "angles_deg": {"H89–F88–Si49": 36, "Si48–Si49–F88": 152, "F88–H89–Si48": 121, "Si49–Si48–H89": 36}, "imaginary_wavenumber_per_cm": 171, "stiff_vibrations_per_cm": [1603, 1793, 2563, 3339, 3564, 3583], "bonded_neighbours_Å": {"Si48": "Si56 2.34, Si36 2.35, Si33 2.38", "Si49": "F88 1.56, O85 1.59, O82 1.59, O80 1.76", "F88": "Si49 1.56", "H89": "O80 0.99"}, "loewdin_charges_e": {"Si48": -0.37, "Si49": 1.95, "F88": -0.46, "H89": 0.43, "mean of all atoms": 0.04}, "gap_eV": {"r²SCAN+rVV10": 1.22, "HSE06-D3(BJ)": 1.63}, "dipole_e_Å": 0.23, "other_bonds_since_the_reactants": "O80–H89 formed"}, {"state": "the path's end", "is": "a minimum", "energy_eV": -1.96, "lengths_Å": {"Si49–F88": 1.58, "Si48–H89": 1.48, "F88–H89": 4.87, "Si49–Si48": 4.69}, "stiff_vibrations_per_cm": [2143, 2230, 3808, 3820, 3859], "bonded_neighbours_Å": {"Si48": "H89 1.48, Si56 2.34, Si36 2.34, Si33 2.36", "Si49": "F88 1.58, O82 1.61, O85 1.62, O80 1.63", "F88": "Si49 1.58", "H89": "Si48 1.48"}, "loewdin_charges_e": {"Si48": 0.14, "Si49": 1.92, "F88": -0.49, "H89": -0.06, "mean of all atoms": 0.04}, "gap_eV": {"r²SCAN+rVV10": 1.83, "HSE06-D3(BJ)": 2.27}, "dipole_e_Å": -0.26}, {"state": "the surface after the step", "is": "a minimum", "lengths_Å": {"Si48–H89": 1.48}, "stiff_vibrations_per_cm": [2162, 2203], "bonded_neighbours_Å": {"Si48": "H89 1.48, Si56 2.34, Si36 2.35, Si33 2.37", "H89": "Si48 1.48"}, "loewdin_charges_e": {"Si48": 0.13, "H89": -0.06, "mean of all atoms": 0.04}, "gap_eV": {"r²SCAN+rVV10": 1.83, "HSE06-D3(BJ)": 2.27}, "band_edges_from_the_vacuum_eV": {"r²SCAN+rVV10": {"highest_filled": -5.27, "lowest_empty": -3.44}, "HSE06-D3(BJ)": {"highest_filled": -5.52, "lowest_empty": -3.24}}, "dipole_e_Å": 0.03}, {"state": "the leaving gas", "is": "a molecule of SiH₃O₃F", "lengths_Å": {"Si49–F88": 1.58}, "stiff_vibrations_per_cm": [3887, 3890, 3898], "bonded_neighbours_Å": {"Si49": "F88 1.58, O80 1.62, O85 1.62, O82 1.63", "F88": "Si49 1.58"}, "loewdin_charges_e": {"Si49": 1.94, "F88": -0.49, "mean of all atoms": 0.05}, "homo_lumo_gap_eV": {"r²SCAN+rVV10": 7.49, "HSE06-D3(BJ)": 8.22}}]}, "structures": {"about": "Positions in Å of the reacting groups and the atoms that hold them, with the vacuum along +z. The minima and saddles are r²SCAN+rVV10's. The slab is periodic in its plane, so two bonded atoms may be printed a cell apart.", "the path's start": "Si33 -0.06 5.43 12.46; Si36 2.76 2.83 12.39; Si48 1.28 4.03 13.83; Si49 1.62 5.15 15.87; Si56 0.42 2.11 14.90; O80 0.12 5.15 16.62; H81 -0.21 4.28 16.86; O82 2.54 4.28 16.89; H84 3.43 4.02 16.62; O85 1.96 6.75 15.84; H87 1.68 7.22 16.64; F88 0.51 7.03 18.29; H89 0.19 6.29 17.80", "saddle 1": "Si33 -0.05 5.41 12.49; Si36 2.74 2.85 12.41; Si48 1.31 4.07 13.90; Si49 1.59 5.26 16.01; Si56 0.43 2.10 14.87; O80 -0.14 4.96 16.42; H81 -0.36 4.01 16.48; O82 2.64 4.34 16.86; H84 3.22 3.77 16.34; O85 1.83 6.81 15.54; H87 1.75 7.42 16.29; F88 1.17 6.04 17.78; H89 0.12 5.45 17.38", "saddle 2": "Si33 0.04 5.37 12.49; Si36 2.71 2.79 12.33; Si48 1.54 4.13 13.86; Si49 1.48 5.50 17.44; Si56 0.51 2.24 14.79; O80 0.03 4.97 16.58; H81 0.01 3.95 16.44; O82 2.60 4.39 17.28; H84 2.89 4.21 16.36; O85 1.83 6.94 16.87; H87 1.17 7.63 16.72; F88 0.96 5.48 18.91; H89 0.02 5.32 15.66", "the path's end": "Si33 -0.02 5.43 12.47; Si36 2.74 2.74 12.28; Si48 1.34 3.95 13.71; Si49 2.25 6.56 17.50; Si56 0.46 2.17 14.94; O80 0.94 5.87 16.81; H81 0.55 5.12 17.25; O82 3.55 5.62 17.57; H84 3.87 5.19 16.77; O85 2.59 7.91 16.66; H87 1.89 8.55 16.55; F88 1.91 6.90 19.00; H89 2.18 4.70 14.67"}, "run_times": ["relaxations with the learned potential PET-MAD and D3(BJ), 2 runs (81 to 87 atoms): 64 to 280 s each on 8 vCPUs (AMD EPYC).", "r²SCAN+rVV10 relaxation, with the learned potential PET-MAD choosing the steps, 21 runs (81 to 89 atoms): 27 to 194 s each on 16 vCPUs (AMD EPYC, AMD EPYC 9755, Intel Xeon).", "r²SCAN+rVV10 single point, with a search for lower electronic states, 30 runs (81 to 89 atoms): 47 to 187 s each on 16 vCPUs (AMD EPYC, AMD EPYC 9755, Intel Xeon, Intel Xeon 6975P-C).", "search for the lowest product with the learned potential PET-MAD and D3(BJ), 3 runs (84 to 89 atoms): 105 to 268 s each on 16 vCPUs (AMD EPYC, Intel Xeon).", "r²SCAN+rVV10 relaxation of a molecule in the DFT code, with the learned potential PET-MAD choosing the steps, 5 runs (2 to 8 atoms): 9 to 58 s each on 8 vCPUs (AMD EPYC, Intel Xeon).", "r²SCAN+rVV10 single point of a molecule in the DFT code, with a search for lower electronic states, 5 runs (2 to 8 atoms): 13 to 58 s each on 8 vCPUs (AMD EPYC, Intel Xeon).", "search for the step's paths with the learned potential PET-MAD and D3(BJ) (89 atoms): 1,852 s on 16 vCPUs (Intel Xeon).", "starts for a second search with the learned potential PET-MAD and D3(BJ) (89 atoms): 310 s on 8 vCPUs (AMD EPYC).", "searches for saddles and their ends with a learned potential, and not DFT (89 atoms): 77 s on one shared H100.", "single points on a second search's paths with the learned potential PET-MAD and D3(BJ) (89 atoms): 124 s on 4 vCPUs (AMD EPYC).", "r²SCAN+rVV10 search for saddles and their ends in the DFT code, with the learned potential PET-MAD choosing the steps (89 atoms): 2,282 s on 16 vCPUs (Intel Xeon).", "first guesses at the step's saddles with the learned potential PET-MAD and D3(BJ) (89 atoms): 441 s on 16 vCPUs (AMD EPYC).", "relaxations with a learned potential, and not DFT (81 atoms): 13 s on one shared H100.", "checks of the proposed structures with the learned potential PET-MAD and D3(BJ) (89 atoms): 57 s on 8 vCPUs (AMD EPYC).", "rev-vdW-DF2 single point of a molecule in the DFT code, with a search for lower electronic states, 2 runs (2 to 8 atoms): 9 to 30 s each on 8 vCPUs (AMD EPYC).", "RPBE single point of a molecule in the DFT code, with a search for lower electronic states, 2 runs (2 to 8 atoms): 6 to 16 s each on 8 vCPUs (AMD EPYC).", "HSE06-D3(BJ) single point of a molecule in the DFT code, with a search for lower electronic states, 2 runs (2 to 8 atoms): 12 to 28 s each on 8 vCPUs (AMD EPYC).", "ωB97M-V single point of a molecule in the DFT code, with a search for lower electronic states, 2 runs (2 to 8 atoms): 30 to 108 s each on 8 vCPUs (AMD EPYC, Intel Xeon).", "rev-vdW-DF2 single point, with a search for lower electronic states (87 atoms): 116 s on 16 vCPUs (Intel Xeon).", "RPBE single point, with a search for lower electronic states (87 atoms): 51 s on 16 vCPUs (Intel Xeon).", "HSE06-D3(BJ) single point, with a search for lower electronic states (87 atoms): 497 s on 16 vCPUs (AMD EPYC).", "ωB97M-V single point, with a search for lower electronic states (87 atoms): 1,452 s on 16 vCPUs (Intel Xeon).", "rev-vdW-DF2 single points on 4 structures in the DFT code, with a search for lower electronic states (89 atoms): 317 s on 16 vCPUs (Intel Xeon).", "RPBE single points on 4 structures in the DFT code, with a search for lower electronic states (89 atoms): 300 s on 16 vCPUs (Intel Xeon).", "HSE06-D3(BJ) single points on 4 structures in the DFT code, with a search for lower electronic states (89 atoms): 1,304 s on 16 vCPUs (Intel Xeon).", "ωB97M-V single points on 4 structures in the DFT code, with a search for lower electronic states (89 atoms): 4,887 s on 16 vCPUs (Intel Xeon).", "r²SCAN+rVV10 force constants by finite differences in the DFT code, 10 runs (81 to 89 atoms): 362 to 1,501 s each on 16 vCPUs (AMD EPYC, AMD EPYC 9755, Intel Xeon).", "r²SCAN+rVV10 force constants by finite differences in the DFT code, 2 runs (2 to 8 atoms): 25 to 212 s each on 8 vCPUs (AMD EPYC).", "r²SCAN+rVV10 search for a saddle and its ends in the DFT code, with the learned potential PET-MAD choosing the steps, 2 runs (89 atoms): 533 to 645 s each on 16 vCPUs (AMD EPYC 9755).", "r²SCAN+rVV10 chain of points between two minima in the DFT code, with the learned potential PET-MAD choosing the steps (89 atoms): 668 s on 16 vCPUs (AMD EPYC 9755).", "rev-vdW-DF2 single points on 5 structures in the DFT code, with a search for lower electronic states (89 atoms): 407 s on 16 vCPUs (AMD EPYC 9755).", "RPBE single points on 5 structures in the DFT code, with a search for lower electronic states (89 atoms): 307 s on 16 vCPUs (AMD EPYC 9755).", "HSE06-D3(BJ) single points on 5 structures in the DFT code, with a search for lower electronic states (89 atoms): 75 s on one H100.", "ωB97M-V single points on 5 structures in the DFT code, with a search for lower electronic states (89 atoms): 188 s on one H100.", "single points of a molecule or a capped cluster in HSE06-D3(BJ), ωB97M-V, r²SCAN+rVV10, in a triple-zeta basis, in the DFT code, 8 runs (2 to 22 atoms): 3 to 27 s each on 8 vCPUs (AMD EPYC, AMD EPYC 9755, Intel Xeon).", "CCSD(T) of a molecule or a capped cluster in a triple-zeta basis, with MP2 in a quadruple-zeta one, in the DFT code, 5 runs (20 to 22 atoms): 144 to 197 s each on 16 vCPUs (AMD EPYC, AMD EPYC 9755).", "CCSD(T) of a molecule or a capped cluster in a triple-zeta basis, with MP2 in a quadruple-zeta one, in the DFT code, 3 runs (2 to 14 atoms): 4 to 79 s each on 8 vCPUs (AMD EPYC, AMD EPYC 9755)."]}